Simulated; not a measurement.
{"formula": "La3Y5O12", "space_group": "P1", "property": "piezoelectric response", "method": {"name": "r²SCAN, from the Berry phases and stresses of strained cells, the Born charges and the vibrations at Γ, at 0 K", "program": "dft", "known_error": "In our tests of r²SCAN on three crystals like wurtzite, d₃₃ was 2 to 20% from the measured one, and a soft crystal's coefficients, or those whose electrons' and atoms' parts largely cancel, can be much further off."}, "notes": ["The coefficients are the independent ones of one domain, in Voigt's notation, with x along a and y in the plane of a and b. e is for a held strain, and d for a free crystal. Both change sign in the inverted crystal.", "The remaining notes are on the crystal's structure and ground state.", "The gap in r²SCAN is typically 20 to 30% too narrow, by our tests."], "structure": {"cell": {"a": 9.408, "b": 9.441, "c": 9.445, "alpha": 109.57, "beta": 109.27, "gamma": 109.32}, "sites": [["La", "1a", 0, 0, 0], ["La", "1a", 0.0273, 0.7492, 0.2207], ["La", "1a", 0.2251, 0.9698, 0.6977], ["La", "1a", 0.2866, 0.4686, 0.254], ["La", "1a", 0.5058, 0.9419, 0.4379], ["La", "1a", 0.7777, 0.4645, 0.7449], ["Y", "1a", 0.0022, 0.4958, 0.5035], ["Y", "1a", 0.2469, 0.2236, 0.4767], ["Y", "1a", 0.2548, 0.7129, 0.9662], ["Y", "1a", 0.468, 0.6835, 0.724], ["Y", "1a", 0.5, 0.4378, 0.9396], ["Y", "1a", 0.5421, 0.2554, 0.2214], ["Y", "1a", 0.7157, 0.9709, 0.1839], ["Y", "1a", 0.7513, 0.2195, 0.9732], ["Y", "1a", 0.7532, 0.7172, 0.4664], ["Y", "1a", 0.9682, 0.1847, 0.7167], ["O", "1a", 0.0151, 0.2586, 0.9928], ["O", "1a", 0.022, 0.7472, 0.9556], ["O", "1a", 0.0258, 0.4427, 0.7256], ["O", "1a", 0.2104, 0.4478, 0.4688], ["O", "1a", 0.2231, 0.2382, 0.7197], ["O", "1a", 0.2451, 0.6814, 0.1925], ["O", "1a", 0.2619, 0.7468, 0.7418], ["O", "1a", 0.2917, 0.0027, 0.4836], ["O", "1a", 0.2969, 0.2114, 0.246], ["O", "1a", 0.4805, 0.9882, 0.1924], ["O", "1a", 0.4921, 0.1882, 0.9511], ["O", "1a", 0.4953, 0.6878, 0.9842], ["O", "1a", 0.5096, 0.4567, 0.701], ["O", "1a", 0.5253, 0.4937, 0.2019], ["O", "1a", 0.5347, 0.7277, 0.5227], ["O", "1a", 0.7065, 0.9496, 0.9294], ["O", "1a", 0.7193, 0.1854, 0.7108], ["O", "1a", 0.7424, 0.4787, 0.4911], ["O", "1a", 0.7683, 0.9591, 0.4349], ["O", "1a", 0.7707, 0.4805, 0.0073], ["O", "1a", 0.798, 0.2522, 0.2419], ["O", "1a", 0.9768, 0.9456, 0.7268], ["O", "1a", 0.98, 0.9919, 0.2482], ["O", "1a", 0.9807, 0.6994, 0.435]], "relaxed_in": "r²SCAN", "starting_structure": "a guess, made by putting other elements into another crystal's structure, and relaxing or resizing it with learned potentials"}, "values": {"largest_longitudinal_e_C_per_m2": 0.2, "largest_longitudinal_d_pC_per_N": 1.2, "largest_shear_d_pC_per_N": 1.8, "size_of_hydrostatic_d_pC_per_N": 0.6, "largest_longitudinal_g_mV_m_per_N": 9.1, "largest_thickness_coupling_k2_percent": 0.1, "largest_shear_thickness_coupling_k2_percent": 0.2, "largest_clamped_film_e31f_C_per_m2": 0.11, "largest_harvesting_figure_GPa": 0.09, "e_C_per_m2": {"e11": 0.06, "e12": 0.06, "e13": 0.09, "e14": 0.0, "e15": 0.0, "e16": 0.01, "e21": 0.0, "e22": -0.03, "e23": 0.1, "e24": 0.02, "e25": 0.02, "e26": 0.06, "e31": 0.04, "e32": 0.02, "e33": 0.07, "e34": 0.08, "e35": 0.05, "e36": 0.02}, "d_pC_per_N": {"d11": 0.1, "d12": 0.1, "d13": 0.3, "d14": 0.0, "d15": 0.1, "d16": 0.2, "d21": -0.1, "d22": -0.4, "d23": 0.7, "d24": 0.2, "d25": 0.3, "d26": 0.9, "d31": 0.1, "d32": -0.1, "d33": 0.3, "d34": 1.3, "d35": 0.7, "d36": 0.3}}, "ground_state": {"method": "r²SCAN", "program": "dft", "energy_above_hull_meV_per_atom": 26, "magnetic_order": "none"}, "notes_on_the_results": {"notes": ["Elastic constants, with the atoms free and no field: C₁₁ = 208, C₁₂ = 96.5, C₁₃ = 96.0, C₂₂ = 207, C₂₃ = 98.9, C₃₃ = 212, C₄₄ = 56.6, C₅₅ = 51.0 and C₆₆ = 50.4 GPa, among others.", "The longitudinal e is largest in size along (x, y, z) = (0.44, 0.44, 0.78), at +0.20 C/m². Of that, −0.03 comes from the electrons with the atoms held, and +0.23 from the atoms' shifts.", "A plate's most nearly longitudinal thickness vibration has a coupling k² of up to 0.1%, with the plate's normal along (x, y, z) = (0.45, 0.45, 0.77). Along it, the static permittivity with the cell held is 14.8, and the stiffness against stretching is 220 GPa. A shear thickness vibration's k² is up to 0.2%, with the normal along (x, y, z) = (−0.04, 0.86, 0.51). Its motion is along (x, y, z) = (0.59, −0.41, 0.70), with an e of 0.11 C/m² in size and a stiffness at zero field of 61.9 GPa. The static permittivity along that normal is 14.7.", "In a film that its substrate holds in the plane, the transverse coefficient e₃₁,f, which is the charge on its faces for a stretch in the plane, is up to 0.11 C/m² in size, with the film's normal along (x, y, z) = (−0.11, 0.99, 0.00). With that normal, e₃₁,f is +0.11 C/m² for a stretch along (x, y, z) = (0.22, 0.02, 0.98), against +0.02 for one across that. Of the +0.11, −0.02 comes from the electrons with the atoms held, and +0.13 from the atoms' shifts. The harvesting figure e₃₁,f²/ε is up to 0.09 GPa, with the normal along (x, y, z) = (−0.11, 0.99, 0.00), where the film's relative permittivity is 14.7.", "In size, the largest longitudinal d is 1.2 pC/N, along (x, y, z) = (0.37, 0.47, 0.80). The largest voltage coefficient g of a plate with electrodes on its faces, which is d over the free crystal's permittivity, both along its normal, is 9.1 mV m/N, along (x, y, z) = (0.37, 0.47, 0.80). The largest shear coefficient of any cut is 1.8 pC/N in size, with the field along (x, y, z) = (0.00, 0.86, 0.52), and the shear in a plane that contains the field. The hydrostatic coefficient, which is the polarisation that an equal pressure on all sides gives, is 0.6 pC/N in size."]}, "run_times": {"this_property": ["r²SCAN DFPT Γ-point phonons, permittivity and Born charges with their ground state (40 atoms, 3×3×3 k-mesh, further k-points of its own for the field's response): 6.9 min on 16 vCPUs (AMD EPYC).", "r²SCAN single point with Berry-phase polarisation, 13 runs (40 atoms, 3×3×3 k-mesh): 18 to 74 s each on 16 vCPUs, summing to 6.4 min.", "Together these used 3.6 vCPU-hours."]}}